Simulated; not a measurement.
{"formula": "NbS4", "space_group": "C2/c", "property": "Seebeck coefficient against doping and temperature", "of": {"carriers": "holes"}, "method": {"name": "Boltzmann equation at a constant relaxation time, on r²SCAN's bands with spin–orbit coupling and without rVV10", "program": "The DFT code and BoltzTraP2 26.3.1"}, "notes": ["BoltzTraP2 interpolated the bands from 457 k-points that symmetry leaves distinct, and misses further points near the edges by about 2 meV.", "Each mass is that of one parabolic band with as many holes and the same conductivity or Seebeck coefficient. Those are of the holes alone, and count the undoped crystal's own among them.", "While one sign of carrier conducts, the coefficient depends on how the relaxation time changes with energy, and not on its length. The second set of values has scattering in proportion to the density of states, which in doped crystals missed measurements by more, nearly always falling short, and sometimes had the wrong sign.", "The highest power factor is sought among the dopings of 10¹⁷ to 10²¹ per cm³ that give the coefficient the carriers' own sign, and leave the Fermi level within 0.5 eV of the gap.", "Doping only moves the Fermi level in the static crystal's bands, which is crude at 10²¹ per cm³. Phonon drag and polarons are left out, and whether the crystal can be so doped or so heated isn't calculated."], "caution": "Some of these results are doubtful; see the notes after them.", "structure": {"cell": {"a": 13.261, "b": 10.491, "c": 7.012, "beta": 112.78}, "sites": [["Nb", "8f", 0.133, 0.2516, 0.3828], ["S", "8f", 0.0114, 0.1539, 0.019], ["S", "8f", 0.03, 0.3488, 0.0361], ["S", "8f", 0.2265, 0.3099, 0.7564], ["S", "8f", 0.2474, 0.4407, 0.5558]], "relaxed_in": "r²SCAN+rVV10", "starting_structure": "a guess, made by putting other elements into another crystal's structure, and relaxing or resizing it with learned potentials"}, "values": {"net_doping_per_cm3": [1e+18, 1e+19, 1e+20, 1e+21], "seebeck_coefficient_microvolt_per_K": {"300 K": [632, 434, 238, 69], "600 K": [698, 499, 302, 107], "900 K": [547, 525, 328, 126]}, "seebeck_coefficient_with_scattering_by_density_of_states_microvolt_per_K": {"300 K": [606, 408, 214, 79], "600 K": [695, 497, 301, 129], "900 K": [562, 536, 341, 147]}, "seebeck_coefficient_by_axis_microvolt_per_K": {"best conducting": {"300 K": [637, 439, 243, 73], "600 K": [703, 505, 307, 111], "900 K": [677, 531, 332, 129]}, "second": {"300 K": [602, 404, 204, 18], "600 K": [651, 453, 254, 56], "900 K": [-617, 477, 281, 82]}, "third": {"300 K": [596, 397, 198, -5], "600 K": [635, 439, 239, 31], "900 K": [444, 368, 263, 59]}}, "conductivity_over_relaxation_time_1e18_per_ohm_m_s": {"300 K": [0.03, 0.3, 2.9, 26], "600 K": [0.027, 0.27, 2.7, 24], "900 K": [0.032, 0.25, 2.5, 23]}, "conductivity_over_relaxation_time_by_axis_1e18_per_ohm_m_s": {"best conducting": {"300 K": [0.078, 0.78, 7.7, 72], "600 K": [0.073, 0.73, 7.3, 69], "900 K": [0.083, 0.69, 6.9, 65]}, "second": {"300 K": [0.0091, 0.09, 0.85, 4.0], "600 K": [0.006, 0.059, 0.56, 3.4], "900 K": [0.0087, 0.044, 0.42, 2.9]}, "third": {"300 K": [0.003, 0.03, 0.28, 1.1], "600 K": [0.0018, 0.018, 0.17, 0.88], "900 K": [0.006, 0.013, 0.12, 0.72]}}, "undoped_seebeck_coefficient_microvolt_per_K": {"600 K": 22, "900 K": 81}, "undoped_seebeck_coefficient_with_scattering_by_density_of_states_microvolt_per_K": {"600 K": -170, "900 K": 114}, "undoped_seebeck_coefficient_by_axis_microvolt_per_K": {"best conducting": {"600 K": 794, "900 K": 560}, "second": {"600 K": -1036, "900 K": -746}, "third": {"600 K": 116, "900 K": -101}}, "undoped_conductivity_over_relaxation_time_1e18_per_ohm_m_s": {"600 K": 0.00033, "900 K": 0.02}, "undoped_conductivity_over_relaxation_time_by_axis_1e18_per_ohm_m_s": {"best conducting": {"600 K": 0.00054, "900 K": 0.036}, "second": {"600 K": 0.0004, "900 K": 0.02}, "third": {"600 K": 6.5e-05, "900 K": 0.0041}}, "undoped_carriers_of_each_sign_per_cm3": {"600 K": 6200000000000000.0, "900 K": 4.4e+17}, "fermi_level_below_the_valence_band_top_eV": {"300 K": [-0.13, -0.07, -0.01, 0.11], "600 K": [-0.31, -0.19, -0.07, 0.1], "900 K": [-0.49, -0.33, -0.14, 0.08]}, "conductivity_mass_in_electron_masses": {"300 K": [0.94, 0.94, 0.96, 1.1], "600 K": [1.0, 1.0, 1.1, 1.2], "900 K": [1.1, 1.1, 1.1, 1.2]}, "seebeck_mass_in_electron_masses": {"300 K": [2.9, 2.9, 2.9, 2.4], "600 K": [2.4, 2.4, 2.4, 2.0], "900 K": [2.0, 2.0, 2.0, 1.6]}, "highest_power_factor_over_relaxation_time_1e10_W_per_m_K2_s": {"300 K": 19, "600 K": 35, "900 K": 43}, "doping_at_that_power_factor_per_cm3": {"300 K": 3e+20, "600 K": 4e+20, "900 K": 5e+20}, "seebeck_coefficient_at_that_power_factor_microvolt_per_K": {"300 K": 161, "600 K": 175, "900 K": 185}, "gap_of_these_bands_eV": 1.11}, "ground_state": {"method": "r²SCAN+rVV10", "program": "dft", "energy_above_hull_meV_per_atom": 16, "magnetic_order": "none"}, "notes_on_the_results": {"notes": ["The undoped crystal's own electrons and holes change the coefficient by 10 μV/K or more up to 10¹⁸ per cm³ at 900 K, and the second set's often at heavier doping and lower temperature too. Those values hang on the gap, and on giving electrons and holes the same relaxation time. r²SCAN usually makes a gap too narrow.", "The bands have a gap of 1.11 eV, against a gap of 1.11 eV without spin–orbit coupling.", "Within 0.3 eV of their top, the valence bands have maxima at the zone-boundary point k = (0.5, 0.5, −0.5) (one valley). Here k is in the reciprocal axes of the conventional cell. Valleys with a barrier of under 15 meV between them count as one.", "The undoped values hang on the gap, and the coefficient above all on the assumption that electrons and holes have the same relaxation time. At 600 K the two sets disagree even in its sign, so the bands alone don't settle it. At 600 K they hold only for a perfect crystal, since a real one's defects can outnumber so few carriers. At 600 K the coefficient can be tens of μV/K off, since the sums count no state over 18 kT from the Fermi level. At 300 K the gap is too wide for the sums to give them.", "The values without an axis are for grains of all orientations side by side. In so low a symmetry the axes are the conductivity's principal ones, which are found anew at each doping and temperature. It can conduct under 5% as well along the second and along the third as it does at best, so the coefficient there is of little use, and a few carriers of the other sign can set it.", "The remaining notes are on the crystal's structure and ground state.", "Learned potentials relaxed some other structures of this formula and put them higher, and DFT didn't calculate them, so one may still be lower.", "At its size, the gap in r²SCAN+rVV10 is typically 20 to 40% too narrow, by our tests, and can be under half the real one."], "on_the_method": {"known_error": "In our only tests with gaps over 1 eV in r²SCAN, on three oxides and TiCoSb, whose gaps reach 2.2 eV, it fell short of all 14 measured coefficients, typically by a third."}}, "run_times": {"this_property": ["r²SCAN single point (20 atoms, 24 k-points): 9 s on 4 vCPUs (AMD EPYC).", "r²SCAN single point (20 atoms, 96 k-points): 10 s on 16 vCPUs (AMD EPYC).", "r²SCAN single point with band energies, 2 runs (20 atoms, 24 k-points): 12 s (bands at 68 k-points) and 13 s (bands at 54 k-points) on 16 vCPUs (AMD EPYC).", "r²SCAN single point with band energies (20 atoms, 24 k-points, bands at 15 k-points): 16 s on 4 vCPUs (AMD EPYC).", "r²SCAN+SOC single point with band energies, 4 runs (20 atoms, 24 k-points): from 32 s (bands at 33 k-points) to 2.0 min (bands at 199 k-points) on 16 vCPUs (AMD EPYC), summing to 5.3 min.", "BoltzTraP2, band interpolation and Boltzmann transport (20 atoms, 12 bands, 457 irreducible k-points): 5 s on 4 vCPUs (AMD EPYC).", "BoltzTraP2, band interpolation and search for valleys (20 atoms, 12 bands, 457 irreducible k-points): 3 s on 4 vCPUs (AMD EPYC).", "Together these used 97 vCPU-minutes."]}}